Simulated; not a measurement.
{"formula": "Ba3CuAu", "space_group": "C2/m", "property": "Bader charges", "method": {"name": "r²SCAN+rVV10, with Bader's analysis of the density", "program": "our DFT code", "known_error": "In our tests on over 100 crystals, our DFT code's and VASP's mean charges of an element differed by 0.01 e in the median, and by about 0.3 e at most, in perchlorates, where our DFT code's match a calculation with all the electrons."}, "notes": ["Sites are numbered by element in the order of the structure's list, and are given only where an element's atoms differ by 0.05 e or more.", "A Bader charge is not an oxidation state: in a salt it's usually smaller, and in an alloy it also counts how the atoms share the space.", "Our own script averages the atoms' charges, and gives any maximum of the density on a bond between two like atoms of a non-metal or metalloid to those atoms.", "The values leave out spin–orbit coupling."], "caution": "Some of these results are doubtful; see the notes after them.", "values": {"mean_charges_e": null}, "structure": {"cell": {"a": 19.035, "b": 4.33, "c": 9.877, "beta": 101.48}, "sites": [["Ba", "4i", 0.0558, 0, 0.3534], ["Ba", "4i", 0.2206, 0, 0.7], ["Ba", "4i", 0.3979, 0, 0.0421], ["Cu", "4i", 0.2317, 0, 0.0333], ["Au", "4i", 0.421, 0, 0.3836]], "relaxed_in": "r²SCAN+rVV10", "starting_structure": "a calculated one from the Alexandria database"}, "ground_state": {"method": "r²SCAN+rVV10", "program": "our DFT code", "energy_above_hull_meV_per_atom": 32, "magnetic_order": "ferromagnetic", "kind_of_order_is_decided_in_this_method": false}, "notes_on_the_results": {"notes": ["A run for this analysis departs from the ground state's: a moment differs by 0.43 μB. So one of the two isn't converged, or they are in different states. For that reason its figures, which follow, don't count as the crystal's values.", "Bader charges, in e, as each element's mean: Ba +0.84, Cu −0.95 and Au −1.53.", "The density has maxima away from the nuclei, whose 0.04 electrons per formula unit belong to no atom.", "Where an element's atoms differ, their charges by site are: Ba1 +0.85, Ba2 +0.96 and Ba3 +0.71.", "The atoms' regions have mean volumes, in Å³, of: Ba 41.5, Cu 29.8 and Au 44.0.", "The remaining notes are on the crystal's structure and ground state.", "The magnetic order is undecided, since no order with opposed spins was tried. DFT often gives a metal weak moments that the real one lacks, so this one's may not be real."]}, "run_times": {"this_property": ["Our DFT code, r²SCAN+rVV10 single point with Bader charges, 2 runs (10 atoms, 240 k-points, spin-polarised): 3.4 to 9.7 min each on 16 vCPUs (AMD EPYC)."]}}